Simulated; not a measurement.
{"formula": "C11H21O2P", "space_group": "P-1", "property": "band gap", "method": {"name": "HSE06, without phonons or spin–orbit coupling, but for the values that name the coupling", "program": "dft", "known_error": "In our tests on crystals of molecules or rare-gas atoms, HSE06's gap was 2 to 4.6 eV narrower than our G₀W₀'s and 3.8 narrower than one measured band gap, though 0.3 above one edge of absorption."}, "notes": ["HSE06's band edges were sought on its k-mesh, at points where the ground state's bands lie at or near their edges, and where its own levels pointed to a narrower gap. So a place that symmetry doesn't fix is usually taken from those bands, and is only rough.", "Coordinates of k are in the reciprocal axes of the conventional cell."], "values": {"band_gap_eV": 5.32, "gap_type": "indirect, but nearly direct", "valence_top_at": "zone-boundary point k = (0, 0.5, 0)", "conduction_bottom_at": "near k = (−0.46, 0.3, 0.16)", "least_direct_gap_eV": 5.34, "least_direct_gap_at": "near k = (0.01, −0.16, 0.15)", "band_gap_with_spin_orbit_eV": 5.32}, "structure": {"cell": {"a": 6.077, "b": 8.42, "c": 11.71, "alpha": 78.86, "beta": 86.05, "gamma": 80.18}, "sites": [["C", "2i", 0.0103, 0.0931, 0.1339], ["C", "2i", -0.0005, 0.7758, 0.3724], ["C", "2i", 0.0463, 0.8626, 0.6618], ["C", "2i", 0.1105, 0.0467, 0.255], ["C", "2i", 0.1387, 0.8632, 0.299], ["C", "2i", 0.2146, 0.6074, 0.135], ["C", "2i", 0.3382, 0.1035, 0.2503], ["C", "2i", 0.3511, 0.7376, 0.2906], ["C", "2i", 0.4036, 0.4904, 0.7838], ["C", "2i", 0.4157, 0.659, 0.1809], ["C", "2i", 0.4824, 0.2212, 0.915], ["H", "2i", 0.0132, 0.1022, 0.4267], ["H", "2i", 0.0089, 0.7739, 0.8948], ["H", "2i", 0.0482, 0.7309, 0.6889], ["H", "2i", 0.1155, 0.0362, 0.0689], ["H", "2i", 0.0849, 0.7129, 0.1087], ["H", "2i", 0.1548, 0.9429, 0.8634], ["H", "2i", 0.1409, 0.5188, 0.2007], ["H", "2i", 0.2164, 0.888, 0.661], ["H", "2i", 0.2335, 0.2756, 0.5206], ["H", "2i", 0.2661, 0.5503, 0.059], ["H", "2i", 0.2615, 0.4541, 0.7485], ["H", "2i", 0.3052, 0.6385, 0.5152], ["H", "2i", 0.3173, 0.2363, 0.2217], ["H", "2i", 0.3415, 0.546, 0.8593], ["H", "2i", 0.3374, 0.183, 0.8839], ["H", "2i", 0.4096, 0.0741, 0.3364], ["H", "2i", 0.3981, 0.8884, 0.0539], ["H", "2i", 0.4573, 0.0465, 0.1902], ["H", "2i", 0.4259, 0.2802, 0.9896], ["H", "2i", 0.4674, 0.5841, 0.7183], ["H", "2i", 0.4998, 0.7776, 0.316], ["P", "2i", 0.2201, 0.6099, 0.4128], ["O", "2i", 0.2077, 0.1841, 0.5865], ["O", "2i", 0.2117, 0.4308, 0.4206]], "relaxed_in": "r²SCAN+rVV10", "starting_structure": "a measured one from the Crystallography Open Database"}, "ground_state": {"method": "r²SCAN+rVV10", "program": "dft", "energy_above_hull_meV_per_atom": 126, "band_gap_eV": 4.36, "magnetic_order": "none"}, "notes_on_the_results": {"notes": ["Spin–orbit coupling doesn't change the gap in r²SCAN on this structure, and so is taken not to change HSE06's.", "The remaining notes are on the crystal's structure and ground state.", "Its volume ends 6% smaller than in the measured structure from which it began. The calculation leaves out thermal and zero-point expansion."]}, "run_times": {"this_property": ["HSE06 single point with band energies (70 atoms, 12 k-points, bands at 9 k-points): 41 s on 16 vCPUs (Intel Xeon).", "r²SCAN single point, 2 runs (70 atoms): 8 s (24 k-points) and 14 s (72 k-points) on 16 vCPUs (AMD EPYC).", "r²SCAN single point with band energies, 3 runs (70 atoms, 24 k-points): from 7 s (bands at 15 k-points) to 62 s (bands at 110 k-points) on 16 vCPUs, summing to 1.8 min.", "r²SCAN+SOC single point with band energies (70 atoms, 24 k-points, with a search for the band edges over many further k-points): 21 s on 16 vCPUs (AMD EPYC).", "Together these used 51 vCPU-minutes.", "Of these, the runs added for a study of the band edges with spin–orbit coupling (methods run: r²SCAN, r²SCAN+SOC) used 40 vCPU-minutes.", "A calculation may also rest on runs that weren't added for it."]}}